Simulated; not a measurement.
{"series": "Selective deposition: a molecule's loss from a layer of benzotriazole on amorphous SiO₂ with 4.1 OH per nm², by each co-reactant", "what_changes": "the co-reactant", "about": "These values are gathered from the members' own records, and the series may have further members that aren't given here. A pair of members is compared in the methods that have both. The methods disagree on it if two put it in opposite orders, each by more than any stated margin, and it's otherwise too close to tell if one is within that margin. Signs are counted likewise. A percentage is null where the mean size is within the margin. Agreement between methods doesn't show that they're right.", "quantities": [{"quantity": "the energy of the fastest reaction's top, from the reactants, in eV", "methods_and_checks": ["Each member is the first loss from one small, full layer, of a molecule from its better-held half (or of the nearest pairs, for a disulfide). A molecule's going back as it came is left out of the losses by heat. Which sorts were searched depends on what lies near those molecules, such as a proton of the face's, so a difference between members may be their packings' doing. A lower path, or another reaction altogether, may exist. Plane-wave PAW DFT on slabs in the DFT code. Learned potentials proposed the structures, r²SCAN+rVV10 converged them, and any other method is a single point on those. Energies have no zero-point terms. The fastest of the searched reactions is taken for each member, by transition-state theory at 250 °C and 10 Pa, so its sort can change along the series. No rate can exceed the gas's collisions with a site. A star marks what is bound to the surface, and an amorphous face is one small patch, whose sites may not be typical. A product can fall back until its by-product leaves, or until a further step uses it up, which is assumed to take a second. An H atom that splits off an arriving molecule on a metal is assumed not to return. This method's transition states missed our check against measurements: r²SCAN+rVV10 put 18 of 19, mostly of small molecules on silicon and metals, lower against the gas than experiments do, and was off by 0.38 eV on average (76% of their mean size, or 3.7 decades in a rate at 250 °C), and rev-vdW-DF2 by 0.30 eV (59%). A second check judged r²SCAN+rVV10's mean errors by pass marks that we fixed beforehand. Its measurements are mostly of small molecules, and its desorptions mostly of weakly bound ones, near 200 K. The 55 free-energy barriers to desorption from metals were 22% off, mostly too high, which passes, but is no better than guessing one value for all (rev-vdW-DF2 was 30% off, mostly too low, and misses). Without Au and Ag r²SCAN+rVV10's error is 32%, which would miss. The 31 on bare oxides and graphite were 18% off, which passes (rev-vdW-DF2 was 29% off, and misses). The 20 prefactors of desorption were 1.5 decades off, mostly too high, which only just passes, but is no better than guessing one value for all. The 16 free-energy barriers to a first reaction on metals were 26% off, mostly too low, which misses (rev-vdW-DF2 was 26% off, mostly too low, and misses). The 14 free-energy barriers to a layer's decomposition on metals were 51% off, mostly too high, which misses, and is no better than guessing one value for all (rev-vdW-DF2 was 50% off, and misses). The worst was four times too high, in a perfect layer that left its fragments no free site, and 3 more layers gave no value. The 10 chances that a precursor reacts at a collision were 4.2 decades off, too high in 8, which misses, and is no better than guessing one value for all (rev-vdW-DF2 was 4.0 decades off, too high in 8, and misses). About half of those references are our estimates from the dose that saturates a face, whereas the calculation is for its best site. The 12 chances that H₂ or CH₄ reacts at a collision with a metal were 1.6 decades off, too high in 12, which passes (rev-vdW-DF2 was 1.0 decades off, too high in 10, and passes). The 43 full layers' densities were 27% off, which misses. On metals the outcome was right for 42 of 43 molecules that react on heating, and 18 of 27 that leave whole, which misses. Another 5 of its slowest cases hadn't ended. No rate was checked for a precursor of Mo, Ru or Hf, on a native oxide, or for any precursor on a layer. These are calculated steps on ideal slabs, and no forecast of whether or where a film grows, even where the methods agree. A rule that we built on such steps called 22 of 50 published cases of selective deposition rightly (44%), where always saying “no selectivity” gets 25."], "members": [{"member": "H₂ [hydrogen]", "note": "C₆H₄N₃* + H₂ → benzotriazole + H*. The layer is crowded, in that its weakest molecule gains 0.4 eV less than a lone one in r²SCAN+rVV10. Any one molecule's loss can relieve that, so a fast loss may only thin the layer.", "r²SCAN+rVV10": 1.48, "rev-vdW-DF2": 1.49, "optB88-vdW": 1.57, "HSE06-D3(BJ)": 1.46, "ωB97M-V": 1.64}, {"member": "H₂O [water]", "note": "C₆H₄N₃* + H₂O → benzotriazole + OH*. A stretch of its way has no located saddle, and a higher one may lie there. The layer is crowded, in that its weakest molecule gains 0.4 eV less than a lone one in r²SCAN+rVV10. Any one molecule's loss can relieve that, so a fast loss may only thin the layer.", "r²SCAN+rVV10": -0.06, "rev-vdW-DF2": 0.02, "optB88-vdW": 0.04, "HSE06-D3(BJ)": 0.07, "ωB97M-V": 0.09}], "agreement": {"margin": 0.03, "all methods": {"on_each_member's_sign": {"agree": 1, "disagree": 1}, "on_each_pair's_order": {"agree": 1, "disagree": 0}}, "rev-vdW-DF2 against r²SCAN+rVV10": {"on_each_member's_sign": {"agree": 1, "disagree": 0, "too_close_to_tell": 1}, "on_each_pair's_order": {"agree": 1, "disagree": 0}, "mean_difference": 0.045, "mean_absolute_difference_as_percent_of_the_mean_size": 5.8, "mean_absolute_difference_in_changes_between_members_as_percent_of_their_mean_size": 4.5}, "optB88-vdW against r²SCAN+rVV10": {"on_each_member's_sign": {"agree": 1, "disagree": 1}, "on_each_pair's_order": {"agree": 1, "disagree": 0}, "mean_difference": 0.095, "mean_absolute_difference_as_percent_of_the_mean_size": 12.3, "mean_absolute_difference_in_changes_between_members_as_percent_of_their_mean_size": 0.6}, "HSE06-D3(BJ) against r²SCAN+rVV10": {"on_each_member's_sign": {"agree": 1, "disagree": 1}, "on_each_pair's_order": {"agree": 1, "disagree": 0}, "mean_difference": 0.055, "mean_absolute_difference_as_percent_of_the_mean_size": 9.7, "mean_absolute_difference_in_changes_between_members_as_percent_of_their_mean_size": 9.7}, "ωB97M-V against r²SCAN+rVV10": {"on_each_member's_sign": {"agree": 1, "disagree": 1}, "on_each_pair's_order": {"agree": 1, "disagree": 0}, "mean_difference": 0.155, "mean_absolute_difference_as_percent_of_the_mean_size": 20.1, "mean_absolute_difference_in_changes_between_members_as_percent_of_their_mean_size": 0.6}}}, {"quantity": "the fastest reaction's barrier from the bound molecule, in eV", "methods_and_checks": ["Each member is the first loss from one small, full layer, of a molecule from its better-held half (or of the nearest pairs, for a disulfide). A molecule's going back as it came is left out of the losses by heat. Which sorts were searched depends on what lies near those molecules, such as a proton of the face's, so a difference between members may be their packings' doing. A lower path, or another reaction altogether, may exist. Plane-wave PAW DFT on slabs in the DFT code. Learned potentials proposed the structures, r²SCAN+rVV10 converged them, and any other method is a single point on those. Energies have no zero-point terms. The fastest of the searched reactions is taken for each member, by transition-state theory at 250 °C and 10 Pa, so its sort can change along the series. No rate can exceed the gas's collisions with a site. A star marks what is bound to the surface, and an amorphous face is one small patch, whose sites may not be typical. A product can fall back until its by-product leaves, or until a further step uses it up, which is assumed to take a second. An H atom that splits off an arriving molecule on a metal is assumed not to return. This method's transition states missed our check against measurements: r²SCAN+rVV10 put 18 of 19, mostly of small molecules on silicon and metals, lower against the gas than experiments do, and was off by 0.38 eV on average (76% of their mean size, or 3.7 decades in a rate at 250 °C), and rev-vdW-DF2 by 0.30 eV (59%). A second check judged r²SCAN+rVV10's mean errors by pass marks that we fixed beforehand. Its measurements are mostly of small molecules, and its desorptions mostly of weakly bound ones, near 200 K. The 55 free-energy barriers to desorption from metals were 22% off, mostly too high, which passes, but is no better than guessing one value for all (rev-vdW-DF2 was 30% off, mostly too low, and misses). Without Au and Ag r²SCAN+rVV10's error is 32%, which would miss. The 31 on bare oxides and graphite were 18% off, which passes (rev-vdW-DF2 was 29% off, and misses). The 20 prefactors of desorption were 1.5 decades off, mostly too high, which only just passes, but is no better than guessing one value for all. The 16 free-energy barriers to a first reaction on metals were 26% off, mostly too low, which misses (rev-vdW-DF2 was 26% off, mostly too low, and misses). The 14 free-energy barriers to a layer's decomposition on metals were 51% off, mostly too high, which misses, and is no better than guessing one value for all (rev-vdW-DF2 was 50% off, and misses). The worst was four times too high, in a perfect layer that left its fragments no free site, and 3 more layers gave no value. The 10 chances that a precursor reacts at a collision were 4.2 decades off, too high in 8, which misses, and is no better than guessing one value for all (rev-vdW-DF2 was 4.0 decades off, too high in 8, and misses). About half of those references are our estimates from the dose that saturates a face, whereas the calculation is for its best site. The 12 chances that H₂ or CH₄ reacts at a collision with a metal were 1.6 decades off, too high in 12, which passes (rev-vdW-DF2 was 1.0 decades off, too high in 10, and passes). The 43 full layers' densities were 27% off, which misses. On metals the outcome was right for 42 of 43 molecules that react on heating, and 18 of 27 that leave whole, which misses. Another 5 of its slowest cases hadn't ended. No rate was checked for a precursor of Mo, Ru or Hf, on a native oxide, or for any precursor on a layer. These are calculated steps on ideal slabs, and no forecast of whether or where a film grows, even where the methods agree. A rule that we built on such steps called 22 of 50 published cases of selective deposition rightly (44%), where always saying “no selectivity” gets 25."], "members": [{"member": "H₂ [hydrogen]", "note": "C₆H₄N₃* + H₂ → benzotriazole + H*. The layer is crowded, in that its weakest molecule gains 0.4 eV less than a lone one in r²SCAN+rVV10. Any one molecule's loss can relieve that, so a fast loss may only thin the layer.", "r²SCAN+rVV10": 1.54, "rev-vdW-DF2": 1.57, "optB88-vdW": 1.69, "HSE06-D3(BJ)": 1.55, "ωB97M-V": 1.73}, {"member": "H₂O [water]", "note": "C₆H₄N₃* + H₂O → benzotriazole + OH*. A stretch of its way has no located saddle, and a higher one may lie there. The layer is crowded, in that its weakest molecule gains 0.4 eV less than a lone one in r²SCAN+rVV10. Any one molecule's loss can relieve that, so a fast loss may only thin the layer.", "r²SCAN+rVV10": 0.67, "rev-vdW-DF2": 0.67, "optB88-vdW": 0.73, "HSE06-D3(BJ)": 0.7, "ωB97M-V": 0.77}], "agreement": {"margin": 0.03, "all methods": {"on_each_member's_sign": {"agree": 2, "disagree": 0}, "on_each_pair's_order": {"agree": 1, "disagree": 0}}, "rev-vdW-DF2 against r²SCAN+rVV10": {"on_each_member's_sign": {"agree": 2, "disagree": 0}, "on_each_pair's_order": {"agree": 1, "disagree": 0}, "mean_difference": 0.015, "mean_absolute_difference_as_percent_of_the_mean_size": 1.4, "mean_absolute_difference_in_changes_between_members_as_percent_of_their_mean_size": 3.4}, "optB88-vdW against r²SCAN+rVV10": {"on_each_member's_sign": {"agree": 2, "disagree": 0}, "on_each_pair's_order": {"agree": 1, "disagree": 0}, "mean_difference": 0.105, "mean_absolute_difference_as_percent_of_the_mean_size": 9.5, "mean_absolute_difference_in_changes_between_members_as_percent_of_their_mean_size": 10.3}, "HSE06-D3(BJ) against r²SCAN+rVV10": {"on_each_member's_sign": {"agree": 2, "disagree": 0}, "on_each_pair's_order": {"agree": 1, "disagree": 0}, "mean_difference": 0.02, "mean_absolute_difference_as_percent_of_the_mean_size": 1.8, "mean_absolute_difference_in_changes_between_members_as_percent_of_their_mean_size": 2.3}, "ωB97M-V against r²SCAN+rVV10": {"on_each_member's_sign": {"agree": 2, "disagree": 0}, "on_each_pair's_order": {"agree": 1, "disagree": 0}, "mean_difference": 0.145, "mean_absolute_difference_as_percent_of_the_mean_size": 13.1, "mean_absolute_difference_in_changes_between_members_as_percent_of_their_mean_size": 10.3}}}, {"quantity": "the fastest reaction's effective free-energy barrier G at 250 °C and 10 Pa, in eV, such that its rate for a site is (kT/h) exp(−G/kT)", "methods_and_checks": ["Each member is the first loss from one small, full layer, of a molecule from its better-held half (or of the nearest pairs, for a disulfide). A molecule's going back as it came is left out of the losses by heat. Which sorts were searched depends on what lies near those molecules, such as a proton of the face's, so a difference between members may be their packings' doing. A lower path, or another reaction altogether, may exist. Plane-wave PAW DFT on slabs in the DFT code. Learned potentials proposed the structures, r²SCAN+rVV10 converged them, and any other method is a single point on those. Energies have no zero-point terms. The fastest of the searched reactions is taken for each member, by transition-state theory at 250 °C and 10 Pa, so its sort can change along the series. No rate can exceed the gas's collisions with a site. A star marks what is bound to the surface, and an amorphous face is one small patch, whose sites may not be typical. A product can fall back until its by-product leaves, or until a further step uses it up, which is assumed to take a second. An H atom that splits off an arriving molecule on a metal is assumed not to return. This method's transition states missed our check against measurements: r²SCAN+rVV10 put 18 of 19, mostly of small molecules on silicon and metals, lower against the gas than experiments do, and was off by 0.38 eV on average (76% of their mean size, or 3.7 decades in a rate at 250 °C), and rev-vdW-DF2 by 0.30 eV (59%). A second check judged r²SCAN+rVV10's mean errors by pass marks that we fixed beforehand. Its measurements are mostly of small molecules, and its desorptions mostly of weakly bound ones, near 200 K. The 55 free-energy barriers to desorption from metals were 22% off, mostly too high, which passes, but is no better than guessing one value for all (rev-vdW-DF2 was 30% off, mostly too low, and misses). Without Au and Ag r²SCAN+rVV10's error is 32%, which would miss. The 31 on bare oxides and graphite were 18% off, which passes (rev-vdW-DF2 was 29% off, and misses). The 20 prefactors of desorption were 1.5 decades off, mostly too high, which only just passes, but is no better than guessing one value for all. The 16 free-energy barriers to a first reaction on metals were 26% off, mostly too low, which misses (rev-vdW-DF2 was 26% off, mostly too low, and misses). The 14 free-energy barriers to a layer's decomposition on metals were 51% off, mostly too high, which misses, and is no better than guessing one value for all (rev-vdW-DF2 was 50% off, and misses). The worst was four times too high, in a perfect layer that left its fragments no free site, and 3 more layers gave no value. The 10 chances that a precursor reacts at a collision were 4.2 decades off, too high in 8, which misses, and is no better than guessing one value for all (rev-vdW-DF2 was 4.0 decades off, too high in 8, and misses). About half of those references are our estimates from the dose that saturates a face, whereas the calculation is for its best site. The 12 chances that H₂ or CH₄ reacts at a collision with a metal were 1.6 decades off, too high in 12, which passes (rev-vdW-DF2 was 1.0 decades off, too high in 10, and passes). The 43 full layers' densities were 27% off, which misses. On metals the outcome was right for 42 of 43 molecules that react on heating, and 18 of 27 that leave whole, which misses. Another 5 of its slowest cases hadn't ended. No rate was checked for a precursor of Mo, Ru or Hf, on a native oxide, or for any precursor on a layer. These are calculated steps on ideal slabs, and no forecast of whether or where a film grows, even where the methods agree. A rule that we built on such steps called 22 of 50 published cases of selective deposition rightly (44%), where always saying “no selectivity” gets 25."], "members": [{"member": "H₂ [hydrogen]", "note": "C₆H₄N₃* + H₂ → benzotriazole + H*. In r²SCAN+rVV10 that rate is 10^-12.5 s⁻¹. The layer is crowded, in that its weakest molecule gains 0.4 eV less than a lone one in r²SCAN+rVV10. Any one molecule's loss can relieve that, so a fast loss may only thin the layer.", "r²SCAN+rVV10": 2.65, "rev-vdW-DF2": 2.67, "optB88-vdW": 2.74, "HSE06-D3(BJ)": 2.64, "ωB97M-V": 2.81}, {"member": "H₂O [water]", "note": "C₆H₄N₃* + H₂O → benzotriazole + OH*. A stretch of its way has no located saddle, and a higher one may lie there. In r²SCAN+rVV10 that rate is 10^1.2 s⁻¹. The layer is crowded, in that its weakest molecule gains 0.4 eV less than a lone one in r²SCAN+rVV10. Any one molecule's loss can relieve that, so a fast loss may only thin the layer.", "r²SCAN+rVV10": 1.23, "rev-vdW-DF2": 1.31, "optB88-vdW": 1.33, "HSE06-D3(BJ)": 1.35, "ωB97M-V": 1.38}], "agreement": {"margin": 0.05, "all methods": {"on_each_member's_sign": {"agree": 2, "disagree": 0}, "on_each_pair's_order": {"agree": 1, "disagree": 0}}, "rev-vdW-DF2 against r²SCAN+rVV10": {"on_each_member's_sign": {"agree": 2, "disagree": 0}, "on_each_pair's_order": {"agree": 1, "disagree": 0}, "mean_difference": 0.05, "mean_absolute_difference_as_percent_of_the_mean_size": 2.6, "mean_absolute_difference_in_changes_between_members_as_percent_of_their_mean_size": 4.2}, "optB88-vdW against r²SCAN+rVV10": {"on_each_member's_sign": {"agree": 2, "disagree": 0}, "on_each_pair's_order": {"agree": 1, "disagree": 0}, "mean_difference": 0.095, "mean_absolute_difference_as_percent_of_the_mean_size": 4.9, "mean_absolute_difference_in_changes_between_members_as_percent_of_their_mean_size": 0.7}, "HSE06-D3(BJ) against r²SCAN+rVV10": {"on_each_member's_sign": {"agree": 2, "disagree": 0}, "on_each_pair's_order": {"agree": 1, "disagree": 0}, "mean_difference": 0.055, "mean_absolute_difference_as_percent_of_the_mean_size": 3.4, "mean_absolute_difference_in_changes_between_members_as_percent_of_their_mean_size": 9.2}, "ωB97M-V against r²SCAN+rVV10": {"on_each_member's_sign": {"agree": 2, "disagree": 0}, "on_each_pair's_order": {"agree": 1, "disagree": 0}, "mean_difference": 0.155, "mean_absolute_difference_as_percent_of_the_mean_size": 8.0, "mean_absolute_difference_in_changes_between_members_as_percent_of_their_mean_size": 0.7}}}]}